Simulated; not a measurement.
{"formula": "Ag6Au5Sn", "space_group": "Immm", "property": "Mössbauer parameters", "of": {"nucleus": "119Sn"}, "method": {"name": "r²SCAN", "program": "dft", "known_error": "In our tests its isomer shifts missed 27 measured ones by 0.12 mm/s on average, and its splittings were typically a quarter off, and too large for tin(II)."}, "notes": ["The parameters are for atoms at rest. Velocities are for the γ ray of 23.87 keV. The splitting has the sign of eQVzz, for the excited level's tabulated quadrupole moment Q of −132 mb (Stone, IAEA, INDC(NDS)-0833, 2021).", "The isomer shift is against CaSnO₃ or SnO₂, from the density at the nucleus by a straight line that is fitted to the measured shifts of 27 sites. How well it ranks similar crystals hasn't been tested.", "Spin–orbit coupling is left out, which can move the gradients at and beside Au and Sn. In our tests it moved some heavy elements' by next to nothing, and Bi's in Bi₂Se₃ by over half."], "values": {"sites": {"Sn": {"isomer_shift_mm_per_s": 2.12, "quadrupole_splitting_mm_per_s": 0.15}}}, "structure": {"cell": {"a": 4.067, "b": 8.466, "c": 12.442}, "sites": [["Ag", "4g", 0, 0.2421, 0], ["Ag", "8l", 0, 0.2541, 0.3317], ["Au", "2b", 0, 0.5, 0.5], ["Au", "4i", 0, 0, 0.1671], ["Au", "4j", 0.5, 0, 0.3331], ["Sn", "2c", 0.5, 0.5, 0]], "relaxed_in": "r²SCAN", "starting_structure": "a calculated one from the Alexandria database"}, "ground_state": {"method": "r²SCAN", "program": "dft", "energy_above_hull_meV_per_atom": 26, "magnetic_order": "none"}, "notes_on_the_results": {"notes": ["At Sn, a coarser mesh of k-points changes the quadrupole splitting by 0.04 mm/s.", "So its gradient, in 10²¹ V/m², isn't given as a value: Vzz = −1.64 along b and η = 0.86.", "By Löwdin's projections, Sn's valence shell holds 1.68 s and 3.11 p electrons, of which the p orbital along the axis of Vzz holds 1.08 electrons, and the two across it 1.02 each on average. These counts move charge from anions to cations, so they compare only between sites with like neighbours, and to about 0.03 electron. In our tests an imbalance of under 0.2 electron followed the gradient poorly. In a few test crystals an s electron was worth about +3.6 mm/s of shift, and a p electron −0.4."]}, "run_times": {"this_property": ["r²SCAN single point with electric field gradients (12 atoms, 864 k-points): 24 s on 16 vCPUs (AMD EPYC).", "r²SCAN single point with electric field gradients (12 atoms, 384 k-points): 38 s on 4 vCPUs (AMD EPYC).", "r²SCAN single point (12 atoms, 384 k-points): 61 s on 4 vCPUs (AMD EPYC).", "Together these used 13 vCPU-minutes."]}}